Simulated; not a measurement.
{"property": "energy of a planar fault", "host": "CdTe", "host_structure": "zinc-blende", "fault": "intrinsic stacking fault on (1 1 1)", "condition": "+2% of biaxial strain", "series": ["The intrinsic stacking fault on (1 1 1) in zinc-blende CdTe, by biaxial strain"], "definition": "The energy is the excess over the perfect crystal, for each unit of the fault's area. The strain lies in the fault's plane, and the crystal is free along the normal.", "method": "r²SCAN, with plane waves and PAW, in a periodic cell of 28 atoms with no vacuum, and one fault in its 52 Å. The stacking defines the structure, so none was searched for. The atoms and the cell relaxed along the normal, keeping the threefold symmetry. The plane waves faded out smoothly about a cutoff of 390 eV, with Gaussian smearing of 0.01 eV, and energies are taken to zero width. It was relaxed on 6×6×1 k-points, and its energy is on 10×10×1. The DFT code's search for lower electronic states ran on each final structure, and included magnetic ones. HSE06, PBEsol and LDA repeated it as single points on r²SCAN's structures, at 300, 300 and 300 eV. The structures were scaled by 0.990 for PBEsol and 0.977 for LDA, which brings the pure host to that functional's own volume. HSE06 took the coarser mesh, and its energies add r²SCAN's change from that to the finer one. TASK gave band edges alone. There is no spin–orbit coupling, and no vibration or temperature. Neighbours are listed out to 3.46 Å, or to 1.22 times the nearest one's distance if that is more.", "known_errors": "Against measured intrinsic, I2 and single Shockley faults in 20 semiconductors, the median error was 10% (6 mJ/m²) in r²SCAN, 11% in HSE06, 18% in PBEsol and 29% in LDA. r²SCAN missed by a factor of 1.7 to 4.6 in ZnO, where it was low, and in GaN, InN, BeO, ZnS and ZnSe, where it was high. Other stackings' energies weren't checked. Cells half as long again moved 14 faults' energies by 1.2 mJ/m² (0.5%) on average, and at most by 9 (2.5%). The effect of strain or of carriers hasn't been checked against measurements.", "fault_energy_mJ_per_m2": {"r2SCAN": 11.4, "HSE06": 10.7, "PBEsol": 14.2, "LDA": 17.9}, "agreement": "The methods agree on the sign. They span 7.2, or 53% of their mean size.", "band_edges": {"about": "These are one-electron levels of the repeated cell, with no exciton. Each shift is from the perfect crystal's edge, aligned by the atoms' potentials midway between faults, and a narrowing over the gap means that the bands overlap. r²SCAN looked for the edges at the crystal's valleys and along lines of the plane's zone, and the other functionals took its best k-points, which are in the cell's first two reciprocal vectors. A share is a level's within 4 Å of a fault's middle, where 14% of the atoms lie. A level that the fault binds weakly or repels depends on the faults' spacing, and on the field that their steps of potential leave between them. A shift away from the gap comes from the repetition, and a lone fault has none. Against 12 measured falls of an exciton's energy at stacking faults, HSE06's narrowing had a median error of 23% (0.03 eV). It was within 15% for six of seven faults in 4H-SiC and 78% too large for the (4,1) fault, and 31 to 52% too small in GaN, ZnO and GaAs. Other boundaries' levels weren't checked. Cells half as long again moved five narrowings by 0.02 eV (14%) on average, and more than doubled 3C-SiC's, which is polar.", "HSE06": {"perfect_gap_eV": 1.32, "narrowing_eV": -0.013, "last_filled_level": {"shift_eV": -0.006, "share_near_a_fault": 0.14, "k_in_the_plane": [0.0, 0.0]}, "first_empty_level": {"shift_eV": 0.007, "share_near_a_fault": 0.12, "k_in_the_plane": [0.0, 0.0]}}, "r2SCAN": {"perfect_gap_eV": 0.99, "narrowing_eV": -0.013, "last_filled_level": {"shift_eV": -0.006, "share_near_a_fault": 0.14, "k_in_the_plane": [0.0, 0.0]}, "first_empty_level": {"shift_eV": 0.008, "share_near_a_fault": 0.12, "k_in_the_plane": [0.0, 0.0]}}, "TASK": {"perfect_gap_eV": 1.793, "narrowing_eV": -0.013, "last_filled_level": {"shift_eV": -0.005, "share_near_a_fault": 0.14, "k_in_the_plane": [0.0, 0.0]}, "first_empty_level": {"shift_eV": 0.008, "share_near_a_fault": 0.11, "k_in_the_plane": [0.0, 0.0]}}, "agreement_on_the_narrowing": "The methods agree on the sign. They span 0, or 0% of their mean size."}, "rise_in_an_electron's_potential_energy_across_the_fault_towards_the_cation_face_eV": {"r2SCAN": 0.032, "HSE06": 0.034, "PBEsol": 0.026, "LDA": 0.019}, "at_the_fault_r2SCAN": {"energy_for_each_cell_of_the_plane_meV": 13.8, "area_of_that_cell_ang2": 19.37, "on_the_coarser_mesh_mJ_per_m2": 11.2, "expansion_along_the_normal_ang": 0.026, "layers_by_cubic_or_hexagonal_stacking": "cccccchhcccccc", "nearest_inequivalent_atoms": [{"element": "Te", "height_ang": -4.18, "stacking": "cubic", "neighbours_ang": "1 Cd at 2.846, 3 Cd at 2.871", "bader_charge_e": -0.63}, {"element": "Cd", "height_ang": -3.29, "stacking": "hexagonal", "neighbours_ang": "1 Te at 2.851, 3 Te at 2.871", "bader_charge_e": 0.63}, {"element": "Te", "height_ang": -0.44, "stacking": "hexagonal", "neighbours_ang": "1 Cd at 2.851, 3 Cd at 2.871", "bader_charge_e": -0.64}, {"element": "Cd", "height_ang": 0.44, "stacking": "hexagonal", "neighbours_ang": "1 Te at 2.851, 3 Te at 2.871", "bader_charge_e": 0.64}, {"element": "Te", "height_ang": 3.29, "stacking": "hexagonal", "neighbours_ang": "1 Cd at 2.851, 3 Cd at 2.869", "bader_charge_e": -0.63}, {"element": "Cd", "height_ang": 4.18, "stacking": "cubic", "neighbours_ang": "1 Te at 2.846, 3 Te at 2.869", "bader_charge_e": 0.63}]}, "perfect_crystal_r2SCAN": {"space_group": "F-43m (216)", "unstrained_cell_to_which_the_indices_refer": {"a_ang": 6.558, "b_ang": 6.558, "c_ang": 6.558, "alpha": 90.0, "beta": 90.0, "gamma": 90.0}, "bulk_modulus_at_fixed_shape_and_sites_GPa": 40, "unstrained_gap_eV": 1.17, "stress_xx_yy_zz_GPa_tension_positive": [1.4, 1.4, 0.0], "atoms": [{"element": "Te", "neighbours_ang": "1 Cd at 2.846, 3 Cd at 2.869", "bader_charge_e": -0.63}, {"element": "Cd", "neighbours_ang": "1 Te at 2.846, 3 Te at 2.869", "bader_charge_e": 0.63}]}, "structure_r2SCAN": {"space_group": "P3m1 (156)", "cell_ang": [[4.73, 0.0, 0.0], [2.365, 4.096, 0.0], [0.0, 0.0, 52.191]], "atoms_ang": ["Cd 0.000 0.000 -0.013", "Te 0.000 0.000 2.832", "Cd 4.730 2.731 3.713", "Te 4.730 2.731 6.559", "Cd 2.365 1.365 7.439", "Te 2.365 1.365 10.285", "Cd 0.000 0.000 11.165", "Te 0.000 0.000 14.011", "Cd 4.730 2.731 14.891", "Te 4.730 2.731 17.737", "Cd 2.365 1.365 18.617", "Te 2.365 1.365 21.463", "Cd 0.000 0.000 22.349", "Te 0.000 0.000 25.200", "Cd 2.365 1.365 26.088", "Te 2.365 1.365 28.939", "Cd 0.000 0.000 29.821", "Te 0.000 0.000 32.666", "Cd 4.730 2.731 33.546", "Te 4.730 2.731 36.392", "Cd 2.365 1.365 37.273", "Te 2.365 1.365 40.118", "Cd 0.000 0.000 40.999", "Te 0.000 0.000 43.845", "Cd 4.730 2.731 44.725", "Te 4.730 2.731 47.571", "Cd 2.365 1.365 48.451", "Te 2.365 1.365 51.297"]}, "run_times": ["r²SCAN relaxation of the perfect crystal, in the DFT code (2 atoms): 9 s on 8 vCPUs (AMD EPYC).", "r²SCAN relaxation of a fault, with single points of it and of the perfect crystal, in the DFT code (28 atoms): 420 s on 16 vCPUs (Intel Xeon Platinum 8488C).", "HSE06 single points on r²SCAN's structures, in the DFT code (28 atoms): 815 s on 16 vCPUs (AMD EPYC).", "PBEsol search for the perfect crystal's volume, in the DFT code (2 atoms): 4 s on 8 vCPUs (AMD EPYC).", "PBEsol single points on r²SCAN's structures, in the DFT code (28 atoms): 166 s on 16 vCPUs (Intel Xeon 6975P-C).", "LDA search for the perfect crystal's volume, in the DFT code (2 atoms): 3 s on 8 vCPUs (AMD EPYC).", "LDA single points on r²SCAN's structures, in the DFT code (28 atoms): 140 s on 16 vCPUs (Intel Xeon 6975P-C).", "TASK single points on r²SCAN's structures, in the DFT code (28 atoms): 424 s on 16 vCPUs (AMD EPYC)."]}